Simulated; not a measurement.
{"material": "amorphous Ta₇₄Sr₂₁Hf₅ oxide", "family": "amorphous high-κ oxides", "design": {"base": "Ta", "second": "Hf", "second_percent": 5, "third": "Sr", "third_percent": 21, "fourth": null, "fourth_percent": 0, "nitrogen": 0}, "nominal_atomic_percent": {"Hf": 1.58, "O": 68.35, "Sr": 6.65, "Ta": 23.42}, "method": "One cell of this glass, which learned potentials quenched from the melt and DFT then relaxed. One cell's values scatter about the glass's. Springs kept the hot anions from pairing. So fast a quench leaves more disorder than a real glass has, and the composition may really crystallise or unmix. VASP then calculated the cells in r²SCAN+rVV10 at one k-point, without spin. A cell counts as relaxed if no force is over 0.15 eV/Å. A learned potential proposes how the ions follow a strain or a field, and directions in which it slides are pinned. That can leave one cell's modulus a fifth too high. The moduli are Voigt's averages, an upper bound. Neighbours are counted within 1.32 times the cation's usual distance to its three nearest anions, and their means are over the cations. The mean bond length averages each kind of bond's median. The formation energy is from the elements' crystals and molecules, whose runs had their own cutoff and k-meshes, with no correction. The electrons' responses are plain r²SCAN's. The spectrum is of independent electrons on a finer mesh, with the empty bands raised by HSE06's shift. Tauc's line is fitted where α is 30,000 to 200,000 per cm, and no gap is given where it ends well below the cells' lowest transitions. The index is at 633 nm, from ε∞ in a finite field, with that spectrum's dispersion.", "check_against_measurements": {"summary": "Against measurements on dense films and bulk glasses of oxides and oxynitrides, this method's mean error, and its root-mean-square error in a change, were: density 1% low and 5% (45 cases); Young's modulus 18% low and 21% (29 cases); index 1% high and 3% (34 cases); dielectric constant κ 3% low and 37% (76 cases); Tauc gap 13% low and 23% (31 cases, and 1 with no value). Over amorphous materials of all sorts, they were 1% high and 2% for 50 bond lengths, and 1% high and 13% for 53 coordination numbers. No formation energy or thermal conductivity was compared.", "properties": {"density": {"bar": "met", "least_change_taken_as_resolved": "12%"}, "Young's modulus": {"bar": "missed, with an error in a change of 21% (23% among films), against a bar of 11% and 64% for predicting no change", "least_change_taken_as_resolved": "26%"}, "refractive index": {"bar": "missed, with an error in a change of 4.1% among films, against a bar of 3.5% and 19% for predicting no change", "least_change_taken_as_resolved": "7%"}, "dielectric constant κ": {"bar": "missed, with an error in a change of 37% (45% among films), against a bar of 15% and 90% for predicting no change", "least_change_taken_as_resolved": "57%"}, "Tauc gap": {"bar": "missed, with an error in a change of 23%, against a bar of 9% and 39% for predicting no change", "least_change_taken_as_resolved": "26%"}, "mean bond length": {"bar": "missed, with an error in a change of 2.7% among films, against a bar of 2% and 22% for predicting no change", "least_change_taken_as_resolved": "4%"}, "mean coordination number": {"bar": "missed, with an error in a change of 13% (15% among films), against a bar of 10% and 69% for predicting no change", "least_change_taken_as_resolved": "17%"}}}, "atoms_in_the_cell": {"Hf": 2, "O": 70, "Sr": 6, "Ta": 24}, "density_g_per_cm3": 7.231, "youngs_modulus_gpa": 83.198, "mean_coordination": 6.031, "mean_bond_length_angstrom": 2.118, "formation_energy_ev_per_atom": -3.157, "static_dielectric_constant": 17.782, "refractive_index": 2.028, "tauc_gap_ev": 4.787, "bulk_modulus_gpa": 66.58, "shear_modulus_gpa": 32.204, "electronic_dielectric_constant": 3.958, "hse06_gap_between_levels_at_gamma_ev": 4.782, "failures": [], "structure_from_the_learned_potential": {"cubic_cell_side_angstrom": 11.565, "positions_angstrom": {"Hf": [[0.904, 7.885, 0.785], [11.159, 0.503, 4.497]], "O": [[10.656, 6.896, 6.585], [7.487, 1.749, 2.726], [2.743, 1.015, 2.66], [8.668, 6.153, 8.959], [6.932, 7.918, 2.038], [3.337, 9.643, 3.142], [6.542, 4.413, 3.574], [11.426, 1.844, 8.381], [7.055, 8.422, 8.617], [11.506, 5.682, 9.235], [6.838, 11.355, 0.877], [7.079, 0.154, 6.303], [5.435, 1.771, 4.412], [5.44, 7.992, 4.23], [8.87, 10.217, 7.948], [4.053, 0.655, 7.55], [0.615, 9.488, 10.861], [5.756, 2.402, 7.144], [1.377, 3.491, 1.937], [2.193, 5.118, 4.187], [4.064, 3.406, 2.738], [1.382, 7.332, 2.694], [0.846, 5.853, 0.696], [4.953, 8.653, 6.681], [8.781, 5.865, 1.129], [2.558, 10.6, 0.688], [9.301, 10.677, 1.535], [7.735, 3.835, 5.769], [4.296, 10.909, 5.369], [4.742, 1.31, 0.999], [10.756, 10.344, 5.758], [9.954, 3.945, 7.399], [10.434, 8.216, 0.612], [0.855, 1.244, 5.981], [3.84, 3.754, 0.006], [11.024, 5.516, 3.4], [0.072, 3.078, 10.87], [0.072, 0.831, 2.491], [6.837, 10.243, 3.44], [4.74, 7.059, 8.927], [7.513, 3.301, 10.016], [9.166, 0.009, 4.068], [6.552, 5.767, 7.345], [2.4, 2.61, 9.21], [1.172, 10.755, 4.282], [4.617, 5.1, 5.507], [9.685, 10.226, 10.398], [10.059, 3.089, 1.47], [6.985, 11.263, 9.81], [4.738, 4.132, 9.08], [9.168, 8.127, 3.047], [2.678, 6.127, 7.277], [2.713, 9.114, 8.589], [11.236, 0.628, 11.4], [1.907, 1.661, 0.17], [7.917, 8.411, 11.051], [6.375, 5.68, 10.605], [5.237, 1.82, 10.013], [6.322, 3.474, 0.98], [2.564, 7.99, 11.16], [9.709, 1.074, 6.461], [7.609, 6.541, 4.758], [0.444, 9.785, 1.841], [3.288, 3.138, 6.707], [4.445, 10.485, 10.56], [8.22, 9.231, 5.366], [1.743, 11.426, 9.528], [0.925, 4.112, 6.432], [10.713, 2.619, 4.673], [2.614, 8.43, 5.771]], "Sr": [[9.582, 4.47, 10.955], [8.053, 2.351, 7.77], [1.961, 10.925, 6.918], [11.22, 8.172, 4.542], [2.179, 5.096, 10.177], [9.088, 4.091, 3.473]], "Ta": [[5.882, 3.824, 10.711], [4.146, 2.473, 8.301], [10.768, 10.406, 0.363], [11.267, 2.675, 6.491], [4.092, 9.119, 4.819], [6.688, 6.635, 8.971], [8.042, 9.747, 9.62], [3.632, 7.822, 7.622], [8.614, 7.652, 1.163], [2.536, 9.829, 10.548], [3.236, 2.465, 1.275], [2.019, 10.889, 2.575], [5.588, 0.248, 11.121], [2.761, 4.77, 5.956], [7.38, 8.293, 3.884], [5.4, 0.839, 6.018], [0.933, 1.579, 9.863], [0.06, 2.244, 1.163], [8.971, 10.817, 6.174], [5.888, 2.911, 2.79], [10.243, 5.761, 7.926], [7.892, 11.46, 2.572], [1.065, 5.429, 2.648], [6.556, 5.169, 5.5]]}}, "structure_relaxed_by_dft": {"cubic_cell_side_angstrom": 11.337, "positions_angstrom": {"Hf": [[0.948, 7.705, 0.69], [10.882, 0.486, 4.266]], "O": [[10.788, 6.946, 6.474], [7.098, 1.413, 2.678], [2.521, 1.0, 2.642], [8.712, 6.066, 8.587], [6.873, 7.832, 2.186], [3.632, 9.296, 3.012], [6.371, 4.336, 3.514], [11.085, 1.791, 8.04], [7.232, 8.529, 8.279], [0.044, 5.539, 9.086], [6.025, 10.603, 1.293], [6.915, 0.142, 5.995], [5.144, 1.861, 4.4], [5.66, 7.326, 4.515], [8.556, 10.767, 7.966], [3.793, 0.574, 7.395], [0.685, 9.476, 10.744], [5.606, 2.2, 7.218], [1.171, 3.358, 1.927], [2.059, 4.946, 4.19], [3.85, 3.485, 2.712], [1.509, 7.193, 2.578], [0.822, 5.7, 0.643], [5.059, 8.814, 6.636], [8.663, 5.862, 1.163], [3.094, 10.549, 0.535], [8.75, 10.254, 1.382], [7.292, 3.683, 5.829], [4.101, 10.719, 5.151], [4.624, 1.436, 1.232], [10.639, 10.233, 5.764], [9.63, 3.847, 7.063], [10.287, 8.182, 0.664], [0.872, 1.281, 5.691], [3.712, 3.774, 0.04], [10.785, 5.569, 3.351], [11.205, 3.027, 10.585], [10.911, 0.535, 2.11], [6.452, 9.772, 3.856], [4.877, 7.172, 8.88], [7.329, 3.057, 9.826], [8.914, 11.052, 3.959], [6.454, 6.017, 7.152], [2.206, 2.698, 9.049], [1.163, 10.47, 4.064], [4.487, 5.022, 5.474], [9.606, 9.94, 10.244], [9.629, 3.066, 1.347], [6.795, 11.11, 10.248], [4.628, 4.026, 8.925], [9.166, 8.074, 3.052], [2.771, 6.019, 7.356], [2.56, 8.87, 8.269], [10.838, 0.643, 10.977], [1.759, 1.617, 0.122], [7.683, 8.113, 10.7], [6.498, 5.562, 10.336], [4.811, 1.6, 10.0], [6.24, 3.495, 1.003], [2.547, 7.802, 10.794], [9.524, 1.178, 5.995], [7.959, 6.161, 4.679], [0.739, 9.616, 1.745], [3.112, 3.039, 6.634], [4.402, 10.101, 9.87], [8.245, 8.876, 5.578], [1.707, 11.242, 9.216], [0.7, 4.307, 6.481], [10.607, 2.618, 4.284], [2.969, 8.03, 5.497]], "Sr": [[9.299, 4.528, 10.638], [7.942, 2.152, 7.672], [1.851, 10.634, 6.576], [11.243, 8.065, 4.434], [2.342, 5.199, 9.849], [8.853, 4.15, 3.338]], "Ta": [[5.8, 3.799, 10.503], [3.988, 2.277, 8.311], [10.555, 10.305, 0.583], [11.006, 2.681, 6.184], [4.485, 8.855, 4.71], [6.875, 6.758, 8.815], [7.916, 9.8, 9.549], [3.786, 7.718, 7.47], [8.432, 7.637, 1.138], [2.523, 9.643, 10.132], [3.014, 2.521, 1.258], [2.3, 10.529, 2.519], [5.042, 11.332, 11.181], [2.696, 4.695, 5.964], [7.536, 7.924, 4.061], [5.189, 0.805, 5.911], [0.779, 1.562, 9.56], [11.173, 2.196, 1.022], [8.798, 10.646, 6.075], [5.631, 2.835, 2.727], [10.361, 5.588, 7.585], [7.405, 10.915, 2.639], [1.044, 5.316, 2.611], [6.407, 5.162, 5.4]]}}, "run_times": ["melt and quench on the learned potential PET-MAD-S 1.6 (with VASP's single points, to correct its pressure), 6 runs (101 to 104 atoms): 3,746 to 6,413 s each on 4 vCPUs (Intel Xeon).", "r²SCAN+rVV10 relaxation in VASP, 6 runs (101 to 104 atoms): 363 to 1,929 s each on 16 vCPUs (AMD EPYC, Intel Xeon).", "r²SCAN response to a field in VASP, 4 runs (101 to 104 atoms): 1,835 to 4,400 s each on 16 vCPUs (AMD EPYC, Intel Xeon).", "r²SCAN+rVV10 force constants in VASP, 4 runs (101 to 104 atoms): 567 to 1,448 s each on 16 vCPUs (AMD EPYC, Intel Xeon).", "r²SCAN+rVV10 elastic constants in VASP, 6 runs (101 to 104 atoms): 728 to 1,505 s each on 16 vCPUs (AMD EPYC, Intel Xeon).", "HSE06 levels in VASP, 4 runs (101 to 104 atoms): 169 to 978 s each on 16 vCPUs (AMD EPYC, Intel Xeon).", "r²SCAN optical spectrum in VASP, 4 runs (101 to 104 atoms): 706 to 938 s each on 16 vCPUs (AMD EPYC, Intel Xeon).", "r²SCAN response to a field in VASP (again, by damped steps, as the Born charges had missed their sum rule) (102 atoms): 3,785 s on 16 vCPUs (AMD EPYC)."]}